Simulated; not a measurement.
{"reaction": "CCl2 → CCl + Cl", "what": "Loss of Cl from carbon dichloride as a radical, in the gas", "about": "Each species is calculated as one uncharged molecule in vacuum, in its lowest form found, whatever its form in a real solid, liquid or vapour. Molecules are chosen to fill series, and some have never been made.", "series": ["Loss of Cl from MCl2 as a radical, in the gas", "Loss of X from CX2 as a radical, in the gas", "Loss of Cl from CClₙ as a radical, in the gas"], "method": {"program": "The DFT code, in Gaussian basis sets, with all electrons and scalar relativity (X2C).", "structures": "Shapes, conformers and spins were searched with the learned potential OrbMol-v2. The lowest few of each spin were then relaxed in PBE0-D3(BJ), which also gave the harmonic vibrations. That used x2c-TZVPPall on C and H, and the energies' basis on other atoms.", "energies": "Single points on those structures, each with a search for lower electronic states, in x2c-TZVPPall (quadruple zeta from K on) with added diffuse functions, and with no counterpoise correction. Open shells are unrestricted, and so is a singlet where that lowers it. Each species has the spin that is lowest in ωB97M-V, which is the main method. ωB97M(2) is a double hybrid.", "CCSD(T)": "On restricted Hartree–Fock orbitals, in x2c-TZVPPall, plus MP2's change on going to x2c-QZVPPall with added diffuse functions. Hf to Hg instead have cc-pwCVTZ-PP and cc-pwCVQZ-PP, with core potentials. The valence is correlated, with any shells just under it, and the rest is frozen. It isn't extrapolated to a complete basis.", "thermal_terms": "An ideal gas at 1 bar, of rigid rotors with PBE0-D3(BJ)'s unscaled harmonic vibrations. The entropy of modes under about 100 cm⁻¹ is damped by Grimme's formula. Only one conformer counts, so entropies and free energies of floppy molecules are rough. All the methods share these terms, and the spin–orbit shift.", "charges_and_bond_orders": "Intrinsic charges and spin populations come from the DFT code's own form of intrinsic atomic orbitals, and bond orders are Wiberg–Mayer indices in similar orbitals.", "spin_orbit_coupling": "Only degenerate radicals' first-order lowering is counted, from their PBE0 orbitals, or for a free atom from the DFT code's built-in PBE atom."}, "check_against_measurements": "On 36 measured main-group bond enthalpies (nearly all to H, halogens or alkyls, and none of them to Ga or In), ωB97M-V is off by a mean of 10 kJ/mol (3.1%), and passes the marks that were set beforehand. Its changes between like molecules are 18% off, and 40 of the 40 clear ones have the right sign. The other methods' mean errors are PBE0-D3(BJ) 4.7% on 39, r²SCAN-D4 5.4% on 39, ωB97M(2) 3.3%, CCSD(T) 3.3% on 38. Cases that the two ωB97M functionals were probably fitted to don't count for those.", "check_of_the_search": "Of 139 random reactions that were searched again, with 2.5 times the effort and other random starts, 0 of 263 species and 2 of 32 saddles came out over 4 kJ/mol lower. The largest fall in a barrier was 41 kJ/mol (13%). The reaction enthalpies moved by a mean of 0.1 kJ/mol (0.04%). That leaves out 1 whose repeat hadn't ended.", "products_less_reactants": {"enthalpy_at_298_K_kJ_per_mol": {"ωB97M-V": 328.2, "PBE0-D3(BJ)": 328.2, "r²SCAN-D4": 328.6, "ωB97M(2)": 323.3, "CCSD(T)": 316.7}, "agreement": "The 5 values agree on its sign. They span 12 kJ/mol, or 4% of ωB97M-V's.", "its_parts_kJ_per_mol": {"ωB97M-V electronic energy": 334.1, "spin–orbit shift": -4.5, "PBE0-D3(BJ) zero-point energy": -5.6, "heating to 298 K": 4.2}, "PBE0-D3(BJ)_entropy_at_298_K_J_per_mol_K": 124, "ωB97M-V_Gibbs_energy_at_1_bar_kJ_per_mol": {"298 K": 291, "500 K": 266, "700 K": 240}, "D3(BJ)_dispersion's_part_of_PBE0's_value_kJ_per_mol": 3.5}, "the_broken_bond_in_PBE0-D3(BJ)": {"ligand": "Cl", "distances_Å": {"C–Cl": 1.708}, "bond_order": 1.35, "relaxed_force_constant_N_per_m": 299, "ligand's_intrinsic_charge_e": 0.11, "ligand's_Bader_charge_e": -0.15, "electronic_energy_to_part_the_unrelaxed_fragments_kJ_per_mol": 338, "their_relaxation_afterwards_kJ_per_mol": {"the rest": -5, "the ligand": 0}}, "ceilings_on_the_rate": {"method": "A rough ceiling, as no path was searched: the equilibrium constant, times the rate at which the two products would rejoin if every collision of hard spheres 5 Å across did so, and at most kT/h. A barrier to rejoining, a change of spin or the need to line up makes the real rate lower, perhaps by powers of ten. It's the forward rate alone, in the high-pressure limit, so a small molecule at a reactor's pressure can be far slower, and a surface far faster. The rates aren't checked against measurements, and an error of 10 kJ/mol changes one 8-fold at 300 °C. The methods share their entropies, whose error can be tenfold too, and isn't in the spread.", "200 °C": {"log10_of_the_rate_per_s": {"ωB97M-V": -19.8, "PBE0-D3(BJ)": -19.8, "r²SCAN-D4": -19.8, "ωB97M(2)": -19.2, "CCSD(T)": -18.5}, "spread_across_methods_in_powers_of_ten": 1.3, "in_ωB97M-V": {"set_by": "the products' parting", "ΔH_kJ_per_mol": 329, "log10_of_the_prefactor_of_exp(−ΔH/RT)_per_s": 16.6}}, "300 °C": {"log10_of_the_rate_per_s": {"ωB97M-V": -13.5, "PBE0-D3(BJ)": -13.5, "r²SCAN-D4": -13.5, "ωB97M(2)": -13.0, "CCSD(T)": -12.4}, "spread_across_methods_in_powers_of_ten": 1.1, "in_ωB97M-V": {"set_by": "the products' parting", "ΔH_kJ_per_mol": 330, "log10_of_the_prefactor_of_exp(−ΔH/RT)_per_s": 16.6}}, "400 °C": {"log10_of_the_rate_per_s": {"ωB97M-V": -9.0, "PBE0-D3(BJ)": -9.0, "r²SCAN-D4": -9.1, "ωB97M(2)": -8.7, "CCSD(T)": -8.1}, "spread_across_methods_in_powers_of_ten": 0.9, "in_ωB97M-V": {"set_by": "the products' parting", "ΔH_kJ_per_mol": 330, "log10_of_the_prefactor_of_exp(−ΔH/RT)_per_s": 16.6}}}, "species": [{"species": "CCl2", "name": "carbon dichloride", "formula": "CCl2", "spin": "singlet", "spins_tried": ["singlet", "triplet"], "starts_relaxed": {"by the learned potential": 14, "by DFT, until clearly higher": 6}, "in_PBE0-D3(BJ)": {"bonds_to_the_centre": [{"ligand": "Cl", "count": 2, "distances_Å": {"C–Cl": 1.708}, "bond_order": 1.35, "relaxed_force_constant_N_per_m": 299, "ligand's_intrinsic_charge_e": 0.11}], "angles_degrees": {"Cl–C–Cl": [110]}, "centre's_charge_e": {"intrinsic": -0.21, "Bader": 0.3}, "dipole_moment_D": 1.1, "highest_filled_level_eV": -7.57, "orbital_gap_eV": 4.23, "zero_point_energy_kJ_per_mol": 10.9, "entropy_at_298_K_J_per_mol_K": 265, "strongest_harmonic_infrared_bands_[cm⁻¹,km/mol]": [[323, 2], [714, 10], [790, 346]], "atoms_Å": "C 0.000 0.000 0.000; Cl -0.151 -1.689 0.202; Cl 1.397 0.550 0.814"}}, {"species": "CCl", "name": "carbon monochloride", "formula": "CCl", "spin": "doublet", "⟨S²⟩_in_ωB97M-V": 0.754, "spins_tried": ["doublet", "quartet"], "starts_relaxed": {"by the learned potential": 18, "by DFT, until clearly higher": 2}, "in_PBE0-D3(BJ)": {"bonds_to_the_centre": [{"ligand": "Cl", "count": 1, "distances_Å": {"C–Cl": 1.644}, "bond_order": 1.67, "relaxed_force_constant_N_per_m": 416, "ligand's_intrinsic_charge_e": 0.22}], "centre's_charge_e": {"intrinsic": -0.22, "Bader": 0.16}, "centre's_intrinsic_spin_population": 0.92, "dipole_moment_D": 1.5, "highest_filled_level_eV": -6.4, "orbital_gap_eV": 3.06, "zero_point_energy_kJ_per_mol": 5.3, "entropy_at_298_K_J_per_mol_K": 224, "strongest_harmonic_infrared_bands_[cm⁻¹,km/mol]": [[887, 129]], "atoms_Å": "C 0.000 0.000 0.000; Cl -1.535 -0.404 0.427"}}, {"species": "Cl", "name": "chlorine atom", "formula": "Cl", "smiles": "[Cl]", "spin": "doublet", "⟨S²⟩_in_ωB97M-V": 0.752}], "run_times": ["search over shapes, conformers and spins, with the learned potential OrbMol-v2, 2 runs (2 to 3 atoms): 10 to 14 s each on 4 vCPUs (AMD EPYC).", "PBE0-D3(BJ) relaxations and vibrations, in the DFT code, 3 runs (1 to 3 atoms): 5 to 35 s each on 4 vCPUs (AMD EPYC, Intel Xeon).", "single points in four functionals, with PBE0's charges and bond orders, in the DFT code, 3 runs (1 to 3 atoms): 7 to 16 s each on 4 vCPUs (AMD EPYC, Intel Xeon).", "CCSD(T) in a triple-zeta basis, and MP2 in a quadruple-zeta one, in the DFT code, 3 runs (1 to 3 atoms): 4 to 13 s each on 4 vCPUs (AMD EPYC).", "PBE0-D3(BJ) single points of the two unrelaxed fragments, in the DFT code (2 atoms): 3 s on 4 vCPUs (AMD EPYC)."]}